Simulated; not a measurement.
{"formula": "Y2CoRhB2N2", "space_group": "P-4m2", "property": "plasma frequency and Fermi velocity", "method": {"name": "r²SCAN", "program": "The DFT code and BoltzTraP2 26.3.1", "known_error": "In our tests on 28 metals, its plasma frequencies missed the measured ones by 13% in the median and were mostly too high, most of all in the magnets Fe and FeSn, at 1.7 and 2.6 times the measured."}, "notes": ["BoltzTraP2 interpolated the bands from 1281 irreducible k-points. The sums over the Fermi surface are at 300 K, without spin–orbit coupling. The plasma frequency is Drude's, unscreened. All electrons are taken to have one mean free path λ, which isn't calculated. Correlations that make electrons heavier are left out.", "These are the figures of the magnetic order that is given, and can change much with that order."], "caution": "The crystal's structure or ground state is in some doubt; see the notes after the results.", "values": {"plasma_frequency_eV": 2.99, "rms_fermi_velocity_1e5_m_per_s": 4.72, "resistivity_times_mean_free_path_1e-16_ohm_m2": 27.6, "lowest_plasma_frequency_eV": 2.84, "highest_plasma_frequency_eV": 3.07, "resistivity_times_mean_free_path_along_best_axis_1e-16_ohm_m2": 24.5, "resistivity_times_mean_free_path_along_worst_axis_1e-16_ohm_m2": 37.2, "spin_polarisation_of_current_percent": 4}, "structure": {"cell": {"a": 3.559, "c": 7.515}, "sites": [["Y", "2g", 0, 0.5, 0.3355], ["Co", "1a", 0, 0, 0], ["Rh", "1b", 0.5, 0.5, 0], ["B", "2g", 0, 0.5, 0.8452], ["N", "2g", 0, 0.5, 0.6453]], "relaxed_in": "r²SCAN", "starting_structure": "a calculated one from the Open Quantum Materials Database"}, "ground_state": {"method": "r²SCAN", "program": "dft", "energy_above_hull_meV_per_atom": 1, "magnetic_order": "ferromagnetic", "kind_of_order_is_decided_in_this_method": false}, "notes_on_the_results": {"notes": ["The plasma frequency is 3.07 eV in the ab plane and 2.84 along c, with a root mean square of 2.99.", "The resistivity times λ is 24.5 × 10⁻¹⁶ Ω m² in the ab plane and 37.2 along c, with a harmonic mean of 27.6.", "The mean plasma frequency is 2.16 eV for the majority spin and 2.08 eV for the minority spin, which add in squares. In these sums the two spins have 0.07 and 0.12 states per eV and atom, with root-mean-square velocities of 5.67 and 4.10 × 10⁵ m/s. With one relaxation time, the current's spin polarisation is 4%, in favour of the majority spin.", "The remaining notes are on the crystal's structure and ground state.", "The magnetic order is undecided, since the lowest states are too close to rank with confidence. DFT often gives a metal weak moments that the real one lacks, so this one's may not be real."]}, "run_times": {"this_property": ["r²SCAN single point with band energies, 8 runs (8 atoms, 968 k-points, spin-polarised): from 14 s (bands at 84 k-points) to 29 s (bands at 640 k-points) on 16 vCPUs (AMD EPYC), summing to 2.9 min.", "BoltzTraP2, band interpolation and Boltzmann transport, 4 runs (8 atoms, 10 bands): from 9 s (84 irreducible k-points) to 26 s (1,281 irreducible k-points) on 4 vCPUs (AMD EPYC), summing to 58 s.", "Together these used 51 vCPU-minutes."]}}